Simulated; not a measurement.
{"formula": "SrCa7Mn7TiO23", "space_group": "P1", "property": "relaxed structure and formation energy", "method": {"name": "r²SCAN+U (U = 1.7 eV on Mn and 1.4 eV on Ti)", "program": "dft", "known_error": "On oxides and halides with a U in our tests, it missed measured formation enthalpies by 0.03 eV per atom and volumes by 1% on average. Its competing phases and elements may have used any of our builds. Put on one zero, their energies agreed within 0.13 meV per atom in nine of ten, but about one magnetic run in fifty ended in another state."}, "notes": ["The hull is built from a list of measured and predicted phases of these elements, in the same method. Most of those were relaxed by a learned potential and then loosely by DFT, which in a few left the potential's cell as it was.", "The energies of the metals with a U, and of O₂, F₂ and Cl₂, each have a shift that is fitted to measured formation enthalpies.", "The states at the Fermi level are averaged over about 0.1 eV.", "A label such as Ca1 counts that element's sites, in the structure's order.", "The formation energy is relative to fcc Sr (ferromagnetic in r²SCAN, unlike the real metal; the moments lower that metal by about 8 meV per Sr atom), fcc Ca, Mn's fitted energy, Ti's fitted energy and O₂'s fitted energy.", "r²SCAN+U can choose the wrong magnetic order, or give one to a crystal that really has none."], "caution": "Some of these results are doubtful; see the notes after them.", "values": {"formation_energy_eV_per_atom": -2.651, "energy_above_hull_meV_per_atom": 46, "band_gap_eV": 0.0, "states_at_fermi_level_per_eV_per_atom": 0.08, "unenhanced_sommerfeld_coefficient_mJ_per_K2_per_mol_of_atoms": 0.19, "density_g_per_cm3": 4.53, "volume_Å3_per_atom": 10.99, "magnetic_order": "ferromagnetic", "kind_of_order_is_decided_in_this_method": false, "net_moment_μB_per_formula_unit": 23.0, "dimensions_of_bonding": 3, "is_polar": true, "nearest_neighbours_Å": {"Ti–O": 1.74, "Mn–O": 1.9, "Ca–O": 2.3, "Sr–O": 2.42}, "neighbours": {"Sr": "11 O at 2.42 to 3.03 Å", "Ca1": "9 O at 2.32 to 2.84 Å [2 more O at 2.95 to 3.04 Å]", "Ca2": "11 O (8 at 2.33 to 2.68 and 3 at 3.01 to 3.08 Å) [1 more O at 3.25 Å]", "Ca3": "11 O (8 at 2.33 to 2.59 and 3 at 3.01 to 3.13 Å)", "Ca4": "8 O at 2.30 to 2.70 Å [3 more O at 3.02 to 3.08 Å]", "Ca5": "10 O (8 at 2.35 to 2.61 and 2 at 2.92 to 3.06 Å) and 2 Mn at 3.07 and 3.09 Å [2 more O at 3.28 Å]", "Ca6": "10 O at 2.32 to 2.98 Å [2 more O at 3.32 to 3.34 Å]", "Ca7": "8 O at 2.32 to 2.61 Å [1 more O at 2.99 Å]", "Mn1, Mn2, Mn4, Mn5, Mn6 and Mn7": "6 O at 1.90 to 1.95 Å [MnO₆ octahedron, angles 86 to 95°]", "Mn3": "5 O at 1.90 to 1.97 Å [MnO₅ square pyramid]", "Ti": "5 O at 1.74 to 1.96 Å [TiO₅ square pyramid]", "O1, O2 and O4": "2 Mn at 1.90 to 1.94 Å (156 to 163° apart), 1 Sr at 2.42 to 2.70 Å and 2 Ca at 2.39 to 2.60 Å", "O3": "1 Mn at 1.91 Å, 1 Ti at 1.96 Å (Mn–O–Ti 161°), 2 Ca at 2.45 and 2.66 Å and 1 Sr at 2.69 Å", "O5, O16 and O20": "2 Mn at 1.91 to 1.95 Å (155 to 162° apart) and 4 Ca (2 at 2.33 to 2.47 and 2 at 2.75 to 3.04 Å)", "O6, O12, O13, O21 and O22": "2 Mn at 1.90 to 1.94 Å (151 to 160° apart) and 3 Ca at 2.32 to 2.71 Å", "O7 and O11": "1 Ti at 1.74 to 1.91 Å, 1 Mn at 1.94 to 1.97 Å (Ti–O–Mn 147 to 150°) and 3 Ca (2 at 2.32 to 2.56 and 1 at 2.84 to 3.06 Å)", "O8": "1 Mn at 1.93 Å, 1 Ti at 1.96 Å (Mn–O–Ti 168°), 3 Ca (1 at 2.49, 1 at 2.66 and 1 at 2.68 Å) and 1 Sr at 3.00 Å", "O9": "2 Mn at 1.92 and 1.95 Å (162° apart), 3 Ca (1 at 2.43, 1 at 2.64 and 1 at 2.66 Å) and 1 Sr at 3.03 Å", "O10": "2 Mn at 1.91 and 1.92 Å (157° apart), 2 Ca at 2.33 and 2.48 Å and 1 Sr at 2.80 Å", "O14": "2 Mn at 1.90 and 1.94 Å (151° apart) and 3 Ca (1 at 2.34, 1 at 2.52 and 1 at 2.85 Å)", "O15": "1 Ti at 1.90 Å, 1 Mn at 1.94 Å (Ti–O–Mn 148°) and 3 Ca (1 at 2.37, 1 at 2.56 and 1 at 2.86 Å)", "O17 and O18": "2 Mn at 1.91 to 1.92 Å (160 to 161° apart), 2 Ca (1 at 2.30 to 2.31 and 1 at 2.58 to 2.61 Å) and 1 Sr at 2.65 to 2.67 Å", "O19": "2 Mn at 1.92 Å (163° apart), 3 Ca (1 at 2.33, 1 at 2.39 and 1 at 2.70 Å) and 1 Sr at 2.92 Å", "O23": "2 Mn at 1.93 Å (154° apart), 3 Ca (1 at 2.32, 1 at 3.01 and 1 at 3.02 Å) and 1 Sr at 2.50 Å"}, "shortest_distances_of_other_pairs_Å": {"Ca–Mn": 3.04, "Ca–Ti": 3.14, "Sr–Mn": 3.19, "Sr–Ti": 3.48, "Ca–Ca": 3.5, "Sr–Ca": 3.57, "Mn–Ti": 3.58, "Mn–Mn": 3.72}, "lowest_mixture_of_other_formulas": [{"formula": "Ca2MnO4", "space_group": "I4_1/acd", "share_of_atoms": 0.344, "formation_energy_eV_per_atom": -2.784, "structure_is_from": "the Materials Project"}, {"formula": "Ca2Mn3O8", "space_group": "C2/m", "share_of_atoms": 0.306, "formation_energy_eV_per_atom": -2.432, "structure_is_from": "the Materials Project"}, {"formula": "CaMn2O4", "space_group": "Pbcm", "share_of_atoms": 0.179, "formation_energy_eV_per_atom": -2.469}, {"formula": "Sr3MnTi2O9", "space_group": "P-3m1", "share_of_atoms": 0.128, "formation_energy_eV_per_atom": -3.16, "structure_is_from": "Alexandria"}, {"formula": "CaTiO3", "space_group": "Pnma", "share_of_atoms": 0.043, "formation_energy_eV_per_atom": -3.455, "structure_is_from": "the Materials Project"}], "energy_above_that_mixture_meV_per_atom": 46}, "structure": {"cell": {"a": 7.507, "b": 7.543, "c": 7.571, "alpha": 89.95, "beta": 89.96, "gamma": 89.52}, "sites": [["Sr", "1a", 0, 0, 0], ["Ca", "1a", 0.0164, 0.5156, 0.4902], ["Ca", "1a", 0.0229, 0.027, 0.4962], ["Ca", "1a", 0.4955, 0.4844, 0.0005], ["Ca", "1a", 0.5163, 0.0015, 0.0007], ["Ca", "1a", 0.5253, 0.0346, 0.4964], ["Ca", "1a", 0.5498, 0.5076, 0.4955], ["Ca", "1a", 0.9876, 0.4733, 0.9983], ["Mn", "1a", 0.2613, 0.2579, 0.7512], ["Mn", "1a", 0.2612, 0.2594, 0.2476], ["Mn", "1a", 0.2641, 0.7529, 0.2518], ["Mn", "1a", 0.7594, 0.7565, 0.2469], ["Mn", "1a", 0.7595, 0.2567, 0.249], ["Mn", "1a", 0.7598, 0.2568, 0.7469], ["Mn", "1a", 0.7619, 0.7561, 0.7498], ["Ti", "1a", 0.2704, 0.7459, 0.7246], ["O", "1a", 0.0101, 0.2299, 0.2238], ["O", "1a", 0.0107, 0.2283, 0.775], ["O", "1a", 0.0119, 0.7876, 0.7147], ["O", "1a", 0.0116, 0.7894, 0.2885], ["O", "1a", 0.2247, 0.2834, 0.4996], ["O", "1a", 0.2246, 0.5091, 0.1981], ["O", "1a", 0.2281, 0.508, 0.8005], ["O", "1a", 0.2916, 0.0042, 0.7286], ["O", "1a", 0.2939, 0.0046, 0.2748], ["O", "1a", 0.2974, 0.2226, 0.9991], ["O", "1a", 0.3039, 0.6961, 0.5025], ["O", "1a", 0.5092, 0.293, 0.2799], ["O", "1a", 0.5092, 0.2937, 0.7158], ["O", "1a", 0.5093, 0.7276, 0.191], ["O", "1a", 0.5111, 0.7273, 0.8018], ["O", "1a", 0.7098, 0.7807, 0.4982], ["O", "1a", 0.7256, 0.0065, 0.7765], ["O", "1a", 0.7266, 0.0072, 0.2209], ["O", "1a", 0.7333, 0.2848, 0.998], ["O", "1a", 0.7828, 0.2237, 0.498], ["O", "1a", 0.7915, 0.507, 0.2798], ["O", "1a", 0.7947, 0.5072, 0.713], ["O", "1a", 0.8115, 0.7278, 0.9983]], "relaxed_in": "r²SCAN+U (U = 1.7 eV on Mn and 1.4 eV on Ti)", "before_relaxation": {"source": "a calculated one from the Materials Project", "space_group": "Cm", "cell": {"a": 10.802, "b": 10.842, "c": 7.65, "beta": 90.1}, "sites": [["Sr", "2a", 0, 0, 0], ["Ca", "2a", 0.0037, 0, 0.4965], ["Ca", "2a", 0.5115, 0, 0.0003], ["Ca", "2a", 0.5303, 0, 0.4982], ["Ca", "4b", 0.2527, 0.2609, 0.4968], ["Ca", "4b", 0.2635, 0.2675, 0.9996], ["Mn", "2a", 0.2614, 0, 0.2558], ["Mn", "2a", 0.7574, 0, 0.2503], ["Mn", "2a", 0.7576, 0, 0.7487], ["Mn", "4b", 0.0067, 0.2519, 0.2491], ["Mn", "4b", 0.0077, 0.2507, 0.7506], ["Ti", "2a", 0.2681, 0, 0.7244], ["O", "2a", 0.316, 0, 0.5047], ["O", "2a", 0.7365, 0, 0.9997], ["O", "2a", 0.7808, 0, 0.4998], ["O", "4b", 0.0485, 0.2345, 0.0004], ["O", "4b", 0.1307, 0.3764, 0.2759], ["O", "4b", 0.1309, 0.3758, 0.7232], ["O", "4b", 0.1321, 0.1242, 0.2983], ["O", "4b", 0.1324, 0.1238, 0.7103], ["O", "4b", 0.3783, 0.1255, 0.1829], ["O", "4b", 0.3786, 0.1253, 0.8102], ["O", "4b", 0.3808, 0.3723, 0.7715], ["O", "4b", 0.3805, 0.3726, 0.2298], ["O", "4b", 0.4697, 0.2303, 0.4999]]}}, "notes_on_the_results": {"notes": ["DFT reaches this structure both by itself and after a learned potential has taken the relaxation's first steps. No distortion of lower symmetry was looked for, except any that an order of spins or orbitals brings, so the crystal may be unstable against one.", "The crystal's relaxation began in space group Cm with 39 atoms in the primitive cell, and didn't keep that symmetry.", "Through its 11 O, Sr shares faces with 5 Ca and 6 Mn, edges with 1 Mn and 1 Ti, and corners with 10 Ca. Through its 8 to 11 O, each Ca shares faces with 0 to 2 Sr, 0 to 4 Ca, 0 to 6 Mn and 0 to 1 Ti, edges with 2 to 5 Ca, 1 to 7 Mn and 0 to 1 Ti, and corners with 0 to 4 Sr, 5 to 9 Ca, 0 to 1 Mn and 0 to 1 Ti. Through its 5 to 6 O, each Mn shares faces with 0 to 1 Sr and 1 to 5 Ca, edges with 0 to 1 Sr and 2 to 5 Ca, and corners with 0 to 1 Ca, 4 to 6 Mn (Mn–O–Mn 151 to 163°) and 0 to 2 Ti. Through its 5 O, Ti shares a face with 1 Ca, edges with 1 Sr and 5 Ca, and corners with 1 Ca and 5 Mn.", "No other structure of this formula was found to lie lower.", "The magnetic order is undecided, since the lowest states are too close to rank with confidence.", "Occupations of the d shells' natural orbitals, out of 1 for each spin, with U = 1.7 eV on Mn and 1.4 eV on Ti: Mn3, majority 0.99 × 3, 0.93, 0.50 and minority 0.25, 0.15, 0.11, 0.09 × 2; Mn5, majority 1.00, 0.99 × 2, 0.56, 0.54 and minority 0.28, 0.27, 0.13 × 2, 0.12; Mn6, majority 1.00, 0.99 × 2, 0.57, 0.54 and minority 0.28, 0.27, 0.13 × 2, 0.12; Mn2, majority 1.00, 0.99 × 2, 0.55, 0.53 and minority 0.28, 0.27, 0.13 × 2, 0.12. Other sites are left out.", "The electrons with a U may settle in several states, and this is the lowest that a search found in this cell.", "Its Fermi level lies about 0.6 eV above a gap of about 0.4 eV, with 1 electron between them for every 39 atoms.", "The crystal comes out as a metal with its U, which suits insulators: a U favours moments, and an order of charges or orbitals that would open a gap can be missed."]}, "run_times": {"relaxation_and_ground_state": ["The learned potential PET-OMat, first guess at the structure, which DFT may not use (39 atoms): 14 s on 4 vCPUs (AMD EPYC).", "r²SCAN+U single point, 144 runs (spin-polarised): from 14 s (39 atoms, 16 k-points, light settings) to 7.9 min (39 atoms, 200 k-points) on 16 vCPUs, summing to 3.5 h.", "r²SCAN+U search for the lowest filling of the orbitals, 4 runs (39 atoms, 8 k-points, spin-polarised, light settings): 95 s to 11 min each on 4 vCPUs (Intel Xeon), summing to 20 min.", "r²SCAN+U relaxation, 21 runs (39 atoms, spin-polarised): from 49 s (32 k-points, 6 steps) to 13 min (200 k-points, 5 steps) on 16 vCPUs, summing to 1.7 h.", "r²SCAN+U single point (78 atoms, 24 k-points, spin-polarised, light settings): 2.1 min on 16 vCPUs (AMD EPYC).", "r²SCAN+U single point with band energies, 2 runs (39 atoms, 200 k-points, spin-polarised): 6.7 min (bands at 294 k-points) and 8.7 min (bands at 51 k-points) on 16 vCPUs.", "Together these used 90 vCPU-hours."]}}